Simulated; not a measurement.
{"formula": "Na3H5Se4O16", "space_group": "P-1", "property": "elastic stiffness", "method": {"name": "r²SCAN, from the stresses under strains of about 1% with the atoms relaxed, at 0 K", "program": "dft", "known_error": "In our tests of r²SCAN on semiconductors and insulators without moments, the bulk modulus was typically 6% from the measured one (167 crystals), and the shear modulus 4%, mostly too high (57)."}, "notes": ["The constants are the independent ones, in Voigt's notation, with x along a and y in the plane of a and b.", "The first three moduli are a polycrystal's, as Hill's means of Reuss's and Voigt's bounds, and they give the sound speeds and the Debye temperature. The hydrostatic bulk modulus is a single crystal's, in the limit of zero pressure. The minimum conductivity is Cahill's estimate of what vibrations alone would carry in the same solid fully disordered, at high temperature, and isn't the crystal's.", "An elastically stable crystal can still have unstable vibrations.", "The remaining notes are on the crystal's structure and ground state.", "The gap in r²SCAN is typically 20 to 30% too narrow, by our tests."], "values": {"bulk_modulus_GPa": 24.6, "shear_modulus_GPa": 15.4, "young_modulus_GPa": 38.2, "poisson_ratio": 0.24, "elastically_stable": true, "elastic_constants_GPa": {"C11": 37.7, "C12": 16.1, "C13": 13.1, "C22": 59.5, "C23": 16.5, "C33": 43.4, "C44": 17.6, "C55": 15.1, "C66": 15.1, "C14": 1.0, "C15": 1.0, "C16": -0.7, "C24": 2.6, "C25": 5.7, "C26": 0.4, "C34": 5.0, "C35": 5.0, "C36": 0.6, "C45": 1.2, "C46": 1.9, "C56": 2.4}, "density_g_per_cm3": 3.07, "hydrostatic_bulk_modulus_GPa": 23.5, "bulk_modulus_bounds_GPa": [23.5, 25.8], "shear_modulus_bounds_GPa": [14.9, 15.9], "universal_anisotropy_index": 0.42, "bulk_over_shear_modulus": 1.6, "young_moduli_along_x_y_z_GPa": [31.3, 48.4, 34.8], "linear_compressibilities_along_x_y_z_per_TPa": [17.6, 8.73, 16.2], "longitudinal_sound_speed_km_per_s": 3.84, "transverse_sound_speed_km_per_s": 2.24, "mean_sound_speed_km_per_s": 2.49, "debye_temperature_K": 319, "minimum_lattice_thermal_conductivity_W_per_m_K": 0.86}, "structure": {"cell": {"a": 5.839, "b": 7.257, "c": 8.929, "alpha": 105.02, "beta": 91.78, "gamma": 105.64}, "sites": [["Na", "1a", 0, 0, 0], ["Na", "2i", 0.1947, 0.3717, 0.4194], ["H", "1d", 0.5, 0, 0], ["H", "2i", 0.1469, 0.3878, 0.884], ["H", "2i", 0.4075, 0.1245, 0.6387], ["Se", "2i", 0.2073, 0.8581, 0.3418], ["Se", "2i", 0.3318, 0.6735, 0.8251], ["O", "2i", 0.0298, 0.8309, 0.188], ["O", "2i", 0.108, 0.7593, 0.8018], ["O", "2i", 0.1187, 0.6772, 0.4208], ["O", "2i", 0.2583, 0.0791, 0.4644], ["O", "2i", 0.2614, 0.5206, 0.9439], ["O", "2i", 0.4231, 0.5595, 0.6686], ["O", "2i", 0.4388, 0.1431, 0.0674], ["O", "2i", 0.4745, 0.8473, 0.2687]], "relaxed_in": "r²SCAN", "starting_structure": "a measured one from the Crystallography Open Database"}, "ground_state": {"method": "r²SCAN", "program": "dft", "energy_above_hull_meV_per_atom": 1, "magnetic_order": "none"}, "run_times": {"this_property": ["r²SCAN relaxation in a fixed cell for the elastic constants, 13 runs (28 atoms, 60 k-points): from 20 s (5 steps) to 36 s (7 steps) on 16 vCPUs (AMD EPYC), summing to 6.3 min."]}}